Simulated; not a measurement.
{"step": "SiH3N(CH3)2* → SiH2N(CH3)2* + H*", "covered_by": "F*, 8 in the cell, or 5.1 a nm²", "face": "IrSi(011)", "about": "Part of a network of reactions for the thermal atomic layer deposition of IrSi on itself. The slab was cut from the crystal at rev-vdW-DF2's lattice (a = 5.556, b = 3.295, c = 6.265 Å), and is 7.4 Å thick, with its lowest 50% of atoms held and Si outermost. In rev-vdW-DF2 it had the lowest surface energy, by only 1 to 3%, of 38 endings of 9 low-index faces that aren't polar, each in its smallest cell, at chemical potentials midway between those of the film's equilibria with its two neighbouring solids. In rev-vdW-DF2's tests of this slab with Cl, CO and an adatom, a finer k-mesh than the energies' moved an energy of adsorption by up to 0.03 eV (1.6%), and more held layers by 0.07 eV (4.1%), where the percentages are of those energies' mean size.", "method": "Plane-wave PAW DFT in our DFT code. rev-vdW-DF2 made the structures and vibrations, from starts that learned potentials proposed, and r²SCAN+rVV10, optB88-vdW and RPBE are single points on those structures. optB88-vdW is close kin to rev-vdW-DF2, so their agreement shows little. RPBE has no dispersion, so it binds large fragments too weakly, to the slab and to each other. A star marks what is adsorbed. Energies are electronic, with no zero-point energy unless they say so. PET-MAD ran with D3 dispersion. The slab is Ir48Si48, with its lowest 48 atoms held, in a cell of 1.57 nm² by 25 Å, with a dipole correction. Its k-mesh is 2×2 shifted for structures and 2×2 shifted for energies, which are extrapolated from a Gaussian smearing of 0.2 eV. Each energy had a search for lower electronic states. rev-vdW-DF2's also tested for a magnet, and the other methods have spin only where it found one. In a bond or a structure the slab's atoms are marked (s) and the layer's (l), and z is from the slab's highest atom under the layer alone. Atoms count as bonded within 1.22 times the sum of their covalent radii plus 0.1 Å, and hollows of different stacking aren't told apart. Wavenumbers are with the slab held still, so by the reduced mass the stretch of a bond to one of its atoms is too low, by up to about half where that atom is much the lighter. The layer is held still too, so the stretch of a heavy atom's bond to one of its light atoms can be several times too low. The layer's copies are spectators, and whatever the equation names is added to them. Every structure has that same count, which stay whole on the slab but are arranged anew, and its energy is taken against the layer alone, as its own search arranged it, which needn't be the lowest way. What is added can squeeze the spectators into the rest of a small cell, which can cost more than on a wide face at this coverage. Only a metal atom that is added, bare or in a complex, may bond to spectators, and not if one of its ligands is their like. Any other bond to one counts as another species, and so as another step. Whether such a layer would form, or last at a process's temperature, isn't tested here. Each reactant and product is at its lowest found, in a cell of its own with the whole layer. But SiH3N(CH3)2* was sought by landing the free molecule, so a lower form may lie behind a barrier. A path may pass through such a form, and the values still count from the given one.", "the_layer_alone_in_rev-vdW-DF2": {"copies_by_their_bonds": {"F to 1 Si": 8}}, "search": "The learned potential PET-MAD began 18 scans and 40 guesses with the bonds half made, tried tops in 64 further arrangements of the spectators, and refined the lowest. DFT tried 3 of its lowest paths, and a lower one may exist. Moves between sites, of the spectators too, are taken to be faster than the step.", "known_errors": ["Against 15 barriers of small molecules on Ru, Rh, Ir and NiAl, derived from measurements (three are those of functionals that match molecular beams, one of them RPBE), the mean absolute error was 0.41 eV (46% of the mean size) in rev-vdW-DF2, 0.50 (55%) in r²SCAN+rVV10, 0.35 (39%) in optB88-vdW and 0.16 (18%) in RPBE. On average rev-vdW-DF2 put the 7 from the gas 0.56 eV (77%) too low, the 5 splittings on the surface 0.29 eV (31%) too low and the 3 recombinations 0.28 eV (22%) too high. In rev-vdW-DF2, 29 differences between them of over 0.2 eV (0.87 on average) were 58% off, and 86% had the right sign. So rev-vdW-DF2 missed our pass mark (0.2 eV and 25%, with differences under 50% off and 85% right in sign). RPBE met it. Trends between faces are barely tested. No measured case had a halogen, a precursor or a large ligand, or was on Mo or a silicide.", "That check is of clean faces. Among spectators only two values were checked, water's binding among O on Ru and CO's barrier to burning among O on Rh (with 0.44 of a layer, against the measured 0.5), and the mean absolute error was 0.18 eV (20% of the mean size) in rev-vdW-DF2, 0.33 (37%) in r²SCAN+rVV10, 0.18 (21%) in optB88-vdW and 0.27 (30%) in RPBE. These are too few for a pass.", "A lower arrangement may exist. A fragment that is no step's reactant has seldom had such a start.", "Of 161 random states and tops on covered faces, a search twice as long from another seed found one lower by over 0.1 eV for 29 (18%), by 1.12 eV at most, and only a higher one for 25. It found one for 1 of the 2 that had none.", "In 14 random cases with no spin in the narrower cells, VASP's r²SCAN+rVV10 gave the saddles' heights over their two ends within 0.008 eV of this program's on average (1.0% of their mean size), and 0.04 eV at worst."], "outcome": "On the lowest proposed path DFT couldn't converge this step's saddle, so the barrier is only an estimate, which may be too high or too low. The top is no stationary point: DFT relaxed it with its reacting coordinates held where PET-MAD's path was highest, and with springs on any other bond within the adsorbate that was about to part. ", "top_above_the_reactants_eV": {"clean": {"rev-vdW-DF2": 0.06, "r²SCAN+rVV10": 0.07, "optB88-vdW": 0.09, "RPBE": 0.13}}, "top_above_the_free_molecule_eV": {"clean": {"rev-vdW-DF2": -1.43, "r²SCAN+rVV10": -1.68, "optB88-vdW": -1.39, "RPBE": -0.22}}, "in_rev-vdW-DF2": {"apart": {"SiH3N(CH3)2*": "H to 1 Ir", "H*": "H to 1 Ir"}, "at_the_top": {"bonds_to_the_slab_Å": {"Si10–Ir(s)": [2.84], "H13–Ir(s)": [1.71]}, "own_bonds_Å": {"C1–N5": 1.46, "N5–C6": 1.46, "N5–Si10": 1.71, "Si10–H11": 1.48, "Si10–H12": 1.47, "Si10–H13": 1.73}, "bader_charge_e": 0.46, "bader_charges_e": {"C1": 0.33, "N5": -1.42, "C6": 0.35, "Si10": 2.62}, "work_function_eV": {"the_layer_alone": 6.68, "with_it": 5.72}, "wavenumbers_cm-1": "49i 48 77 93 103 147 158 236 296 302 358 375 572 649 733 750 838 890 985 1043 1070 1117 1161 1265 1397 1419 1423 1435 1444 1469 1626 2215 2273 2914 2921 2960 2977 3057 3071", "to_the_nearest_spectators_Å": ["H2–F(l) 2.17", "H4–F(l) 2.45", "C6–F(l) 2.88"], "structure_Å": "C1 0.00 0.00 3.09; H2 -0.59 0.80 2.62; H3 0.22 0.30 4.13; H4 0.96 -0.10 2.56; N5 -0.73 -1.26 3.09; C6 -0.04 -2.34 3.79; H7 0.93 -2.56 3.33; H8 0.13 -2.03 4.83; H9 -0.65 -3.25 3.79; Si10 -2.18 -1.47 2.21; H11 -2.71 -2.84 2.43; H12 -3.09 -0.35 2.50; H13 -1.48 -1.59 0.64; Ir(s) -2.50 -0.90 -0.56; F(l) -2.28 1.72 1.62; F(l) 2.57 -1.68 1.59; F(l) -0.22 -4.16 1.56"}}, "notes": ["On the clean face, the saddle's mode hardly changes the reacting Si–H distance, so it's mainly another motion, such as a turn, a slide or an approach to the slab."], "doubts": ["The barrier to getting through the layer from the gas has no estimate here, and may be what limits this step.", "Some of these results are doubtful; see the notes after them."], "notes_on_the_results": {"doubts": ["On PET-MAD 24 of 56 starts of SiH3N(CH3)2* broke up, so it may split where it reaches the slab, as most of those starts put it in a ready hole in the layer. Its state is only the lowest that stayed whole.", "SiH3N(CH3)2* on the clean face has a pose 0.61 eV lower in rev-vdW-DF2 that counts as broken, though its Si–H distance is only 2.02 Å, so its energy depends on where a bond is taken to end.", "In rev-vdW-DF2 1 of 5 starts of SiH3N(CH3)2* on the clean face didn't stay as they were. The lowest of those became SiH2N(CH3)2* + H*, 0.61 eV below the given state, which may be short-lived.", "On PET-MAD 19 of 112 starts of SiH3N(CH3)2* on the clean face broke up, so it may split as it lands. Its state is only the lowest that stayed whole."]}, "run_times": ["a search for a fragment's layers with the learned potential PET-MAD (120 atoms): 2,787 s on 16 vCPUs (AMD EPYC).", "anneals by molecular dynamics, and relaxations with a learned potential, and not DFT (104 atoms): 129 s on one shared H100.", "relaxations with a learned potential, and not DFT (104 atoms): 2 s on one shared H100.", "rev-vdW-DF2 relaxation of a slab in our DFT code, 2 runs (104 atoms): 118 to 121 s each on 16 vCPUs (AMD EPYC, Intel Xeon).", "rev-vdW-DF2 single point on a slab in our DFT code, with a search for lower electronic states, 4 runs (104 to 117 atoms): 55 to 395 s each on 16 vCPUs (AMD EPYC, Intel Xeon).", "a search for a fragment's poses with the learned potential PET-MAD (109 atoms): 1,099 s on 16 vCPUs (AMD EPYC).", "a search for a step's saddles with the learned potential PET-MAD, 2 runs (109 to 117 atoms): 1,589 to 1,959 s each on 16 vCPUs (AMD EPYC, Intel Xeon).", "a search for a fragment's poses among spectators with the learned potential PET-MAD (117 atoms): 548 s on 16 vCPUs (AMD EPYC).", "rev-vdW-DF2 search for a saddle and its ends in our DFT code, with the learned potential PET-MAD choosing the steps (117 atoms): 2,671 s on 16 vCPUs (AMD EPYC).", "r²SCAN+rVV10 single point on a slab in our DFT code, with a search for lower electronic states, 2 runs (104 to 117 atoms): 221 to 238 s each on 16 vCPUs (Intel Xeon).", "optB88-vdW single point on a slab in our DFT code, with a search for lower electronic states, 2 runs (104 to 117 atoms): 58 to 74 s each on 16 vCPUs (AMD EPYC, Intel Xeon).", "RPBE single point on a slab in our DFT code, with a search for lower electronic states, 2 runs (104 to 117 atoms): 37 to 82 s each on 16 vCPUs (AMD EPYC, Intel Xeon).", "rev-vdW-DF2 force constants of an adsorbate by finite differences in our DFT code, 3 runs (117 atoms): 512 to 1,195 s each on 16 vCPUs (AMD EPYC, Intel Xeon)."]}